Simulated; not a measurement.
{"formula": "Rb6BrCl2F3", "space_group": "C2/m", "property": "orbital make-up of the electronic states", "method": {"name": "r²SCAN+rVV10, with Löwdin's projections of the states", "program": "our DFT code", "known_error": "In our tests on 61 crystals, our DFT code and VASP agreed within 0.05 eV on a centre and 1 point on a share nine times in ten, but another choice of orbitals often changes a share by 10 to 60% of itself, and typically moves a centre by 0.1 eV, or by 0.3 for an early metal's d and 0.7 for a metal's p."}, "notes": ["Our DFT code projects the states on free atoms' orbitals, made orthogonal by Löwdin's method, and our own script averages over energy, so counts and shares are approximate.", "A shell's centre is the mean energy of the middle 80% of its filled states, over all its element's atoms, and its marks are the means around their 10% and 90% points. Its count includes its share of the bonds, so a formally empty shell has one too.", "What a shell has below the lowest energy that is counted, as in the 2s bands of N, O and F, is left out, so its count can be short.", "Energies are from the valence-band top, and states are counted down to −12 eV, or −17 for Rb 4p. A shell may have gaps between its marks, so its centre is a mean and needn't be a level. Weight in a distant band can pull a mark far out, and the centre too.", "The shares of the highest filled and the lowest empty state are means over any states that are degenerate with them. Those within 0.3 eV can differ, since a flatter band nearby can outweigh that state.", "These states are calculated without spin–orbit coupling, which would split Br 4p and Rb 4p.", "The remaining notes are on the crystal's structure and ground state.", "The gap of a halide in r²SCAN+rVV10 is typically 25 to 35% too narrow, by our tests."], "caution": "Some of these results are doubtful; see the notes after them.", "structure": {"cell": {"a": 18.872, "b": 4.282, "c": 8.679, "beta": 104.36}, "sites": [["Rb", "4i", 0.1583, 0, 0.6056], ["Rb", "4i", 0.1789, 0, 0.063], ["Rb", "4i", 0.4902, 0, 0.2824], ["Br", "2a", 0, 0, 0], ["Cl", "4i", 0.3335, 0, 0.6661], ["F", "2c", 0, 0, 0.5], ["F", "4i", 0.3332, 0, 0.1686]], "relaxed_in": "r²SCAN+rVV10", "starting_structure": "a calculated one from the Alexandria database"}, "values": {"filled_shells": {"Rb 4p": {"electrons_per_atom": 6.0, "centre_eV": -8.8, "lower_mark_eV": -9.1, "upper_mark_eV": -8.6}, "Br 4p": {"electrons_per_atom": 5.8, "centre_eV": -0.47, "lower_mark_eV": -1.0, "upper_mark_eV": -0.2}, "Cl 3p": {"electrons_per_atom": 5.8, "centre_eV": -0.87, "lower_mark_eV": -1.2, "upper_mark_eV": -0.5}, "F 2p": {"electrons_per_atom": 5.9, "centre_eV": -1.62, "lower_mark_eV": -1.8, "upper_mark_eV": -1.4}}, "shares_within_0.3_eV_of_the_valence_band_top_percent": {"Br 4p": 81, "Cl 3p": 16, "F 2p": 1, "the rest": 2}, "shares_within_0.3_eV_of_the_conduction_band_bottom_percent": {"Cl 3p": 1, "the rest": 99}, "shares_of_the_highest_filled_state_percent": {"Br 4p": 96, "Cl 3p": 2, "F 2p": 1, "the rest": 1}, "shares_of_the_lowest_empty_state_percent": {"the rest": 100}}, "ground_state": {"method": "r²SCAN+rVV10", "program": "our DFT code", "energy_above_hull_meV_per_atom": 44, "magnetic_order": "none"}, "notes_on_the_results": {"notes": ["The highest energy at which Rb 4p holds most of the states is −8.46 eV, and the next band begins 6.60 eV above that.", "The rest of the states lies in shells that aren't named, such as most elements' outer s, or in no orbital, as between the atoms. At the conduction-band bottom it is so large that the named shells are a poor description. Most metals' empty p shells aren't projected on, so their neighbours' counts and shares take in part of that weight."]}, "run_times": {"this_property": ["Our DFT code, r²SCAN+rVV10 single point with density of states (12 atoms, 108 k-points, 1,183-point k-mesh for the density of states): 60 s on 16 vCPUs (Intel Xeon)."]}}